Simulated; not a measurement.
{"material": "amorphous Si₅₃Al₄₇ oxynitride with 37% N", "nominal_atomic_percent": {"Al": 18.88, "N": 22.14, "O": 37.69, "Si": 21.29}, "how_its_cells_were_made": "The learned potential PET-MAD-S 1.6 cooled 6 melts of about 100 atoms (starting temperature 3700 to 4300 K) at 81 to 95 K/ps, with its pressure corrected to DFT's, to 45% of their starting temperature, and then to 300 K in a few ps. VASP, in r²SCAN+rVV10 without spin, then relaxed each glass's atoms and volume at 0 K. Springs kept the hot anions from pairing. So fast a quench leaves more disorder than a real glass has, and the composition may really crystallise or unmix.", "cell": "Number 2 of 6. One cell's values scatter about the glass's.", "atoms_in_the_cell": {"Al": 19, "N": 21, "O": 37, "Si": 20}, "structure": {"method": "A learned potential's quench, last relaxed in r²SCAN+rVV10 by our DFT code.", "cubic_cell_side_angstrom": 10.426, "positions_angstrom": {"Al": [[1.65, 8.42, 8.74], [2.61, 1.73, 0.05], [9.72, 7.75, 10.27], [0.43, 0.02, 6.6], [8.54, 6.16, 5.37], [9.53, 1.72, 4.36], [4.88, 2.7, 3.84], [9.42, 2.82, 7.54], [3.55, 9.73, 6.72], [5.0, 8.24, 9.04], [8.08, 6.01, 2.03], [7.94, 7.38, 8.19], [3.05, 6.36, 8.17], [8.5, 9.11, 2.32], [3.66, 9.47, 4.07], [1.41, 2.27, 2.81], [9.3, 4.62, 9.69], [5.84, 0.88, 6.04], [6.12, 6.34, 6.5]], "N": [[9.43, 6.37, 8.93], [0.47, 9.37, 10.11], [8.3, 3.34, 8.9], [9.25, 7.49, 1.62], [6.04, 2.45, 5.23], [2.15, 0.41, 6.4], [0.27, 4.18, 8.13], [5.55, 1.84, 2.29], [7.22, 9.95, 1.34], [1.61, 1.07, 1.41], [8.38, 0.68, 9.56], [7.6, 8.54, 3.89], [5.96, 1.97, 9.94], [3.59, 6.07, 1.81], [8.92, 4.67, 1.09], [8.03, 0.76, 3.57], [9.85, 10.23, 5.03], [3.45, 8.47, 8.09], [8.41, 8.72, 9.35], [7.17, 5.01, 5.78], [6.39, 6.51, 2.4]], "O": [[3.64, 2.96, 0.64], [5.79, 4.33, 0.96], [3.13, 8.27, 5.35], [2.95, 4.69, 8.58], [1.4, 6.82, 7.65], [7.93, 2.2, 1.21], [1.81, 2.28, 9.07], [9.99, 2.57, 2.76], [4.84, 8.74, 3.03], [4.8, 4.39, 3.35], [9.06, 6.0, 3.64], [4.19, 6.14, 6.7], [2.08, 3.82, 2.75], [2.26, 3.14, 6.57], [7.79, 7.38, 6.45], [4.86, 0.78, 7.55], [0.32, 7.9, 4.08], [0.16, 9.15, 7.76], [0.9, 1.99, 4.59], [6.15, 7.08, 8.26], [9.99, 1.08, 7.74], [10.03, 5.85, 6.13], [2.02, 9.98, 3.73], [3.34, 2.01, 4.34], [4.66, 10.19, 5.33], [3.67, 0.45, 9.9], [7.31, 10.34, 6.16], [2.29, 8.66, 1.47], [1.07, 6.09, 2.36], [2.79, 5.86, 4.4], [5.95, 9.76, 9.29], [7.8, 3.65, 3.46], [5.39, 7.07, 4.88], [2.24, 7.06, 9.92], [8.81, 2.74, 5.75], [4.63, 7.81, 0.22], [10.31, 9.76, 2.38]], "Si": [[5.19, 2.79, 0.88], [7.01, 1.0, 2.22], [3.76, 6.79, 5.26], [0.52, 9.49, 3.92], [5.02, 0.78, 9.16], [9.69, 10.15, 8.92], [3.19, 7.42, 0.81], [2.27, 1.87, 5.55], [8.05, 9.94, 4.79], [5.16, 5.35, 2.1], [1.2, 9.9, 1.21], [2.45, 5.34, 2.86], [7.33, 3.5, 5.12], [8.73, 3.38, 2.13], [6.09, 7.81, 3.48], [0.1, 5.83, 7.63], [7.67, 2.17, 9.86], [1.92, 3.55, 8.13], [10.26, 6.87, 2.93], [7.4, 9.85, 10.11]]}}, "density": {"method": "The volume that VASP's r²SCAN+rVV10 gave after the learned potential's quench.", "known_error": "It was 4% from the measured density (root mean square) in 45 oxide glasses and dense films.", "g_per_cm3": 2.87}, "thermal_conductivity": {"method": "Calculated by the harmonic theory of Allen and Feldman, in r²SCAN+rVV10 without spin, by our plane-wave PAW DFT code. That relaxed the cell's atoms again at its volume, to 0.003 eV/Å, and found its force constants by perturbation theory, at 500 eV and Γ. They were interpolated to 4×4×4 wavevectors, with the long-ranged forces of the Born charges. A mode's diffusivity sums its couplings to the others by the heat flux, and we gave that sum's delta function a Gaussian's standard deviation of 1.7 meV, which is four spacings of the lower half of the modes. The modes have Bose–Einstein statistics, and the structure is frozen at every temperature. Anharmonicity, the long free paths of sound waves, any electrons' heat and a film's interfaces are left out.", "known_error": "It usually reads low, and it failed its check on films. For about 55 bulk oxide glasses at room temperature, it gave a median 0.8 of the measured value, and 0.65 to 1.1 for eight in ten. About a quarter of those were measured as diffusivities, which we multiplied by our own heat capacities. For 19 oxide and nitride films the median was 0.8 too, but that range was 0.5 to 1.6, and it predicted the changes between one laboratory's films no better than assuming none. In–Zn and In–Ga–Zn oxides read 0.45 to 0.75, and no oxide of Hf or Zr could be checked. Other temperatures are nearly unchecked, and the cold values can be much lower still, as Si₃N₄'s was at 100 K.", "cautions": ["Some of these results are doubtful; see the notes after them."], "at_300_k_w_per_m_k": 1.22, "along_x_y_and_z_at_300_k_w_per_m_k": [1.29, 1.2, 1.17], "by_temperature_w_per_m_k": {"100 K": 0.482, "150 K": 0.752, "200 K": 0.957, "250 K": 1.11, "300 K": 1.22, "400 K": 1.37, "500 K": 1.46, "600 K": 1.52}, "notes_on_the_results": {"cautions": ["In this cell, halving or doubling the Gaussian changes the value at 100 K by 11%."]}}, "dielectric_response": {"method": "Perturbation theory in r²SCAN+rVV10 by our DFT code, on a shifted 2×2×2 mesh, with the ions' part from the harmonic modes at Γ. One soft mode can dominate that part in a cell.", "known_error": "These weren't themselves checked against measurements. In 356 oxide cells both constants were a median 2% above those of a method in VASP, whose static constant erred by about 25% against measured oxides. That one was 1.6 to 1.8 times too high for five of nine films with much La or Zr, and only 0.4 to 0.6 of the four highest measured constants, those of Nb₂O₅, SrTa₂O₆, LaLuO₃ and a bismuth borate.", "electronic_dielectric_constant": 3.07, "static_dielectric_constant": 7.39, "mean_born_charges_e": {"Al": 2.71, "N": -2.19, "O": -1.87, "Si": 3.19}}, "run_times": ["r²SCAN+rVV10 relaxation, perturbation theory with a field and Allen–Feldman sums in our DFT code (97 atoms): 226 s on 16 vCPUs (AMD EPYC)."]}